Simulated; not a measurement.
{"formula": "V3Ge", "space_group": "Pm-3n", "property": "a calculation that gave no result", "of": "relaxed structure and ground state", "method": {"name": "r²SCAN0", "program": "dft", "in_general": "The crystal is relaxed with density functional theory in a plane-wave PAW code, using r²SCAN0, a hybrid of r²SCAN with a quarter of exact exchange, with spin. DFT starts from a learned potential's guess (PET-MAD or PET-OMat) where that lies near the starting structure, and from the starting structure too where the guess goes far. A few collinear magnetic orders are tried wherever a moment survives, and the relaxation keeps the starting symmetry unless such an order lowers it. All this is at 0 K, for perfectly ordered crystals, without zero-point energy, spin–orbit coupling, a Hubbard U or long-range dispersion forces. Here r²SCAN relaxes each crystal first and searches its magnetic orders. r²SCAN0 then relaxes it again on a coarser k-mesh, and its energy is corrected to the usual mesh by the change that r²SCAN shows between the two. In HSE06, where we tested it, that leaves an error of about 2 meV per atom in an insulator, and up to 20 in a metal. Where both functionals give a crystal no moments and a gap of over 0.15 eV, and r²SCAN shows that the coarser mesh displaces its structure, that is corrected in the same way."}, "notes": ["Its times may leave out other runs that it had begun."], "structure": {"relaxed_in": null, "starting_structure": "a measured one from the Crystallography Open Database", "before_relaxation": {"space_group": "Pm-3n", "cell": {"a": 4.775}, "sites": [["V", "6c", 0.25, 0, 0.5], ["Ge", "2a", 0, 0, 0]]}}, "notes_on_the_results": {"notes": ["The electrons did not reach self-consistency."]}, "run_times": {"this_calculation": ["r²SCAN single point, 11 runs (8 atoms): from 6 s (500 k-points, light settings) to 53 s (500 k-points, spin-polarised, light settings) on 4 vCPUs, summing to 3.7 min.", "r²SCAN single point, 3 runs (16 atoms, spin-polarised, light settings): from 5 s to 16 s (both of those: 250 k-points) on 16 vCPUs, summing to 28 s.", "r²SCAN relaxation (8 atoms, 500 k-points, spin-polarised, 4 steps): 4 s on 16 vCPUs (AMD EPYC).", "r²SCAN single point (16 atoms, 432 k-points, spin-polarised): 31 s on 16 vCPUs (AMD EPYC).", "r²SCAN0 single point, 4 runs: from 36 s (8 atoms, 108 k-points) to 27 min (16 atoms, 54 k-points, spin-polarised) on 16 vCPUs, summing to 43 min.", "r²SCAN0 relaxation, with its SCF unconverged, 2 runs (16 atoms, 54 k-points, spin-polarised): 2.0 to 2.2 min each on 16 vCPUs (AMD EPYC).", "Together these used 13 vCPU-hours."]}}